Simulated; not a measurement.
{"formula": "Ba2Pd6InAl", "space_group": "C2/m", "property": "electric field gradients and quadrupole couplings", "method": {"name": "r²SCAN", "program": "our DFT code", "known_error": "In our tests on 74 crystals, 83 quadrupole couplings of various elements lay typically 10% from the measured ones, and within 25% four times in five, though small ones can be far off."}, "notes": ["The gradients are for atoms at rest. Vzz is the tensor's principal value of largest size. A coupling is the size of eQVzz/h, for the isotope's tabulated quadrupole moment Q (Stone, IAEA, INDC(NDS)-0833, 2021). A site's number counts its element's sites in the structure's order.", "Spin–orbit coupling is left out, which can move the gradients at and beside In. In our tests it moved some heavy elements' by next to nothing, and Bi's in Bi₂Se₃ by over half."], "caution": "Some of these results are doubtful; see the notes after them.", "structure": {"cell": {"a": 12.383, "b": 5.701, "c": 8.566, "beta": 130.82}, "sites": [["Ba", "4i", 0.2492, 0, 0.7969], ["Pd", "4i", 0.2529, 0, 0.3957], ["Pd", "8j", 0.0237, 0.2507, 0.2854], ["In", "2a", 0, 0, 0], ["Al", "2d", 0, 0.5, 0.5]], "relaxed_in": "r²SCAN", "starting_structure": "a calculated one from the Alexandria database"}, "values": {"sites": {"Ba": {"Vzz_1e21_V_per_m2": 1.68, "asymmetry": 0.19, "isotope": "137Ba", "quadrupole_coupling_size_MHz": 9.56, "highest_NQR_line_MHz": 4.81}, "Pd1": {"Vzz_1e21_V_per_m2": -9.13, "asymmetry": 0.45, "isotope": "105Pd", "quadrupole_coupling_size_MHz": 146, "highest_NQR_line_MHz": 42.1}, "Pd2": {"Vzz_1e21_V_per_m2": -11.1, "asymmetry": 0.41, "isotope": "105Pd", "quadrupole_coupling_size_MHz": 178, "highest_NQR_line_MHz": 51.7}, "In": {"Vzz_1e21_V_per_m2": -23.2, "asymmetry": 0.18, "isotope": "115In", "quadrupole_coupling_size_MHz": 433, "highest_NQR_line_MHz": 72.0}, "Al": {"Vzz_1e21_V_per_m2": -4.31, "asymmetry": 0.05, "Vzz_axis": "at 38° to its shortest bond (to Pd)", "isotope": "27Al", "quadrupole_coupling_size_MHz": 15.3, "highest_NQR_line_MHz": 4.58}}}, "ground_state": {"method": "r²SCAN", "program": "our DFT code", "energy_above_hull_meV_per_atom": 90, "magnetic_order": "none"}, "notes_on_the_results": {"notes": ["By Löwdin's projections, Al's p orbital along the axis of Vzz holds 0.90 electrons, and the two across it 0.61 each on average. These counts move charge from anions to cations, so they compare only between sites with like neighbours, and to about 0.03 electron. In our tests such counts followed large changes of a gradient, but not always those of about 10%.", "The gradient at Pd1 and Pd2 is what is left of large parts that cancel. In our repeats of gradients over 0.3 × 10²¹ V/m² that passed our other checks, our DFT code's and VASP's sizes differed by over a quarter at 3 of 36 sites of Pd and 12 of 55 of Pt.", "At Ba, Pd1, Pd2 and In, a coarser mesh of k-points may change the gradient by up to a quarter, or by 0.04 × 10²¹ V/m² where it is small."]}, "run_times": {"this_property": ["Our DFT code, r²SCAN single point with electric field gradients, 2 runs (10 atoms): 23 s (864 k-points) and 37 s (2,025 k-points) on 16 vCPUs (AMD EPYC).", "Our DFT code, r²SCAN single point (10 atoms, 384 k-points): 15 s on 16 vCPUs (AMD EPYC).", "Together these used 20 vCPU-minutes."]}}